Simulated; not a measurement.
{"formula": "PrNi2Si2", "space_group": "I4/mmm", "property": "relaxed structure and formation energy", "method": {"name": "r²SCAN", "program": "our DFT code", "known_error": "On compounds of trivalent lanthanides with 4f in the core in our tests, it missed measured volumes by 1.5% and five formation enthalpies by 0.1 eV per atom on average. Its competing phases and elements may have used one too. Put on one zero, their energies agreed within 0.13 meV per atom in nine of ten, but about one magnetic run in fifty ended in another state."}, "notes": ["A learned potential took the relaxation's first steps, and DFT finished it. No distortion of lower symmetry was looked for, except any that an order of spins or orbitals brings, so the crystal may be unstable against one.", "The hull is built from a list of measured and predicted phases of these elements, in the same method. Most of those were relaxed by a learned potential and then loosely by DFT, which in a few left the potential's cell as it was.", "The states at the Fermi level are averaged over about 0.1 eV.", "The formation energy is relative to double hcp Pr, ferromagnetic fcc Ni and diamond Si.", "Our list of phases has no other structure of this formula, so none was compared.", "Pr is calculated as trivalent, with its 4f electrons held in the core, so their moment and levels are left out. Its PAW file is pslibrary's, regenerated with an added f projector that was set by agreement with VASP.", "Holding 4f in the core leaves false steps in formation energy from one lanthanide to the next. The energy above the hull mostly cancels these steps. A frozen 4f shell overstates the lanthanides' contraction. In our r²SCAN tests against measured cells, insulators' volumes were typically 2% too large with Pr or Nd and 1 to 2% too small with Dy to Tm, against 0.5% too large with Y, La or Lu."], "structure": {"cell": {"a": 4.053, "c": 9.642}, "sites": [["Pr", "2a", 0, 0, 0], ["Ni", "4d", 0, 0.5, 0.25], ["Si", "4e", 0, 0, 0.3669]], "relaxed_in": "r²SCAN", "before_relaxation": {"source": "a measured one from the Crystallography Open Database", "space_group": "I4/mmm", "cell": {"a": 4.047, "c": 9.626}, "sites": [["Pr", "2a", 0, 0, 0], ["Ni", "4d", 0, 0.5, 0.25], ["Si", "4e", 0, 0, 0.3708]]}}, "values": {"formation_energy_eV_per_atom": -0.799, "energy_above_hull_meV_per_atom": 0, "band_gap_eV": 0.0, "states_at_fermi_level_per_eV_per_atom": 0.62, "unenhanced_sommerfeld_coefficient_mJ_per_K2_per_mol_of_atoms": 1.46, "density_g_per_cm3": 6.59, "volume_Å3_per_atom": 15.84, "magnetic_order_without_4f_moments": "none", "dimensions_of_bonding": 3, "is_polar": false, "nearest_neighbours_Å": {"Ni–Si": 2.32, "Pr–Si": 3.14}, "neighbours": {"Pr": "8 Si at 3.14 Å and 8 Ni at 3.15 Å [2 more Si at 3.54 Å]", "Ni": "4 Si at 2.32 Å, 4 Ni at 2.87 Å and 4 Pr at 3.15 Å", "Si": "4 Ni at 2.32 Å, 1 Si at 2.57 Å and 4 Pr at 3.14 Å [1 more Pr at 3.54 Å]"}, "lowest_mixture_of_other_formulas": [{"formula": "PrNi5Si3", "space_group": "Cmcm", "share_of_atoms": 0.6, "formation_energy_eV_per_atom": -0.69, "structure_is_from": "Alexandria"}, {"formula": "Pr2NiSi3", "space_group": "Fmmm", "share_of_atoms": 0.4, "formation_energy_eV_per_atom": -0.863, "structure_is_from": "Alexandria"}], "energy_above_that_mixture_meV_per_atom": -40}, "measured": ["Measured at an unlisted temperature: a = 4.047 Å and c = 9.626 Å (Welter et al., Journal of Alloys and Compounds 329, 69, 2001; COD 1526935). The relaxed volume is 0.5% larger. In the measured cell, the relaxed fractional coordinates put every atom within 0.04 Å of its measured place.", "The measured magnetic order of its Pr atoms is antiferromagnetic, amplitude-modulated, with k = (0, 0, 0.87), at 1.6 K, by neutron diffraction, on a single crystal (Blanco et al., Physical Review B, 2010). The calculation holds the 4f electrons of Pr in the core, and so leaves out their moments.", "The measured Néel temperature of its Pr atoms is 20 K, by neutron diffraction, on a single crystal (Blanco et al., Physical Review B, 2010). The calculation holds the 4f electrons of Pr in the core, and so leaves out their moments.", "The measured direction of the moments of its Pr atoms is along c, at 1.6 K, by neutron diffraction, on a single crystal (Blanco et al., Physical Review B, 2010). The calculation holds the 4f electrons of Pr in the core, and so leaves out their moments.", "A real order can be non-collinear, or repeat over a longer distance than any of the few arrangements that are calculated.", "Measured: volume 15.77 Å³/atom (diffraction).", "Measured: volume 15.72 Å³/atom (diffraction)."], "notes_on_the_results": {"notes": ["The relaxed crystal is itself among the listed phases, one from the Materials Project, and the Materials Project or the COD lists a sample in its space group.", "No lower state came from starting with parallel or opposed spins. The first, coarse run had moments, which died in the relaxation."]}, "run_times": {"relaxation_and_ground_state": ["Our DFT code, r²SCAN single point, 13 runs: from 6 s (5 atoms, 128 k-points, spin-polarised) to 16 s (10 atoms, 216 k-points, spin-polarised, light settings) on 4 vCPUs (AMD EPYC), summing to 2.0 min.", "Our DFT code, r²SCAN relaxation, 3 runs (5 atoms): from 11 s (1,125 k-points, 4 steps) to 15 s (512 k-points, spin-polarised, 5 steps) on 4 vCPUs (AMD EPYC), summing to 39 s.", "Our DFT code, r²SCAN single point with band energies (5 atoms, 576 k-points, bands at 284 k-points): 11 s on 4 vCPUs (AMD EPYC).", "Together these used 11 vCPU-minutes."]}}